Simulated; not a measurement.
{"formula": "CuScHfS4", "space_group": "Imma", "property": "point defect", "of": {"defect": "Nb on Hf's site"}, "method": {"name": "HSE06 supercell at one k-point, with the atoms held where r²SCAN left them after a search in PBEsol, and corrected for its size", "program": "VASP 6.6.1, with our DFT code for the band gap and the permittivities, our DFT code for the step to the valence-band top, and pydefect 0.10.1 for the correction", "known_error": "Twenty donors' levels were 0.13 eV from measured ones on average, but the eight deeper than 0.1 eV were 0.3 off and the worst 1.2. Any check of this hybrid's levels against measurement, here or in the notes, used r²SCAN's step from the supercell's highest filled level to the valence-band top. None was repeated with the hybrid's own step, which is used here. That step is calculated in our DFT code, and is taken to be the same in VASP."}, "notes": ["Charges from +1 to −3 were calculated, in a supercell of 56 atoms whose images lie 10.4 Å apart. There, at one mean-value k-point, away from Γ, VASP relaxed 19 defect structures with PBEsol, and then, with r²SCAN, the best at each charge that the defect held. A relaxation stops, often at its first step in the second functional, once it is predicted to gain under 4 meV more in the first or 8 meV in the second, and that gain is counted. One that runs out of steps may have up to 50 meV left. The size correction (after Kumagai and Oba) uses a static permittivity of 18 to 27 by axis, from our DFT code's perturbation theory with r²SCAN. That functional gives this crystal a direct gap of only 0.18 eV, so the permittivity is a rough one, from a coarse k-mesh that avoids the points of high symmetry.", "Where Nb has a partly filled d or f shell, its levels are less sure, since its structures and spins come from semilocal functionals, and a hybrid too can misplace such a shell.", "Only the nearest neighbours are listed, so longer bonds may be left out.", "The remaining notes are on the crystal's structure and ground state.", "r²SCAN puts Cu's and Ag's filled d levels too high, so such a compound's gap is typically 0.6 to 1.1 eV too narrow, and can close."], "values": {"host_band_gap_eV": 0.9, "stable_charges": [1, 0], "transition_levels": [{"charges": "+1/0", "above_valence_band_eV": 0.36, "below_conduction_band_eV": 0.54}]}, "structure": {"cell": {"a": 7.343, "b": 7.343, "c": 10.401}, "sites": [["Cu", "4e", 0, 0.25, 0.6202], ["Sc", "4a", 0, 0, 0], ["Hf", "4c", 0.25, 0.25, 0.25], ["S", "8h", 0, 0.0076, 0.2493], ["S", "8i", 0.2442, 0.25, 0.0066]], "relaxed_in": "r²SCAN", "starting_structure": "a calculated one from the Alexandria database"}, "ground_state": {"method": "r²SCAN", "program": "our DFT code", "energy_above_hull_meV_per_atom": 0, "magnetic_order": "none"}, "notes_on_the_results": {"notes": ["VASP then ran HSE06 on three of the defect's structures and on the perfect cell, with the atoms held. Those are the states that were stable in r²SCAN or might become so, with any other spin that lay lowest in PBEsol but that neither of the two could hold, and the hybrid hasn't tested any other charge. The valence-band top is the perfect cell's highest level, moved by HSE06's own step from its k-point to the true top, and the gap of 0.9 eV is HSE06's by our DFT code. These values leave out spin–orbit coupling, which hardly changes the ground state's gap. The step from the perfect cell's highest filled level to the valence-band top is 0.24 eV, by two HSE06 runs in our DFT code on r²SCAN's structures: the perfect supercell at its one k-point, and the crystal's own cell on a k-mesh. Having only one k-point shifts that level, usually downwards through the exact exchange, and counting the step from it cancels that error.", "As the Fermi level rises through the gap, the defect's charge goes from +1 to 0. (+1/0) lies 0.36 eV above the valence-band top and 0.54 eV below the conduction-band bottom. No negative state was found to be stable in the gap (though the crossing (0/−1) lies only 0.04 eV inside the conduction band).", "Counting from the valence-band top, the study from r²SCAN's energies, in the same gap, has (+1/0) at 0.61 eV.", "At a charge of +1, it has 6 S at 2.46 to 2.50 Å, where Hf had 6 S at 2.53 to 2.56 Å. At a charge of 0, with one unpaired electron and 81% of the atoms' spin on one Nb, it has 6 S at 2.49 to 2.55 Å, where Hf had 6 S at 2.53 to 2.56 Å."]}, "run_times": {"this_property": ["Our DFT code, r²SCAN single point (14 atoms, 3×3×3 k-mesh): 8 s on 4 vCPUs (Intel Xeon).", "Our DFT code, HSE06 single point, 2 runs (14 atoms, 4×4×4 k-mesh): 56 to 70 s each on 16 vCPUs (Intel Xeon).", "Our DFT code, HSE06 single point with band energies (14 atoms, 4×4×4 k-mesh, bands at 4 k-points): 2.4 min on 16 vCPUs (Intel Xeon).", "Our DFT code, r²SCAN single point with band energies (14 atoms, 4×4×4 k-mesh, bands at 4 k-points): 14 s on 4 vCPUs (Intel Xeon).", "Our DFT code, r²SCAN DFPT permittivity and Born charges with their ground state (14 atoms, 3×3×3 k-mesh): 2.5 min on 16 vCPUs (Intel Xeon).", "Our DFT code, r²SCAN DFPT Γ-point phonons with their ground state (14 atoms, 3×3×3 k-mesh): 11 min on 16 vCPUs (Intel Xeon).", "pydefect, finite-size charge corrections, 24 runs: 1 to 2 s each on 4 vCPUs (AMD EPYC), summing to 41 s.", "Our DFT code, HSE06 single point of the perfect supercell for the step to the valence-band top (56 atoms, 1 k-point): 36 s on 16 vCPUs (Intel Xeon).", "Our DFT code, HSE06 single point with band edges for the step to the valence-band top (14 atoms, 125 k-points): 53 s on 16 vCPUs (Intel Xeon).", "Its runs, timed or not, include those on the perfect crystal, and the semilocal search for the defect's structures."]}}